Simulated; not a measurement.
{"formula": "Y5RuZn4", "space_group": "P4/mmm", "property": "Bader charges", "method": {"name": "r²SCAN, with Bader's analysis of the density", "program": "our DFT code", "known_error": "In our tests on over 100 crystals, our DFT code's and VASP's mean charges of an element differed by 0.01 e in the median, and by about 0.3 e at most, in perchlorates, where our DFT code's match a calculation with all the electrons."}, "notes": ["Sites are numbered by element in the order of the structure's list, and are given only where an element's atoms differ by 0.05 e or more.", "A Bader charge is not an oxidation state: in a salt it's usually smaller, and in an alloy it also counts how the atoms share the space.", "Our own script averages the atoms' charges, and gives any maximum of the density on a bond between two like atoms of a non-metal or metalloid to those atoms.", "Electrons between the atoms, as in an electride, count as an atom's unless the density has a maximum there."], "structure": {"cell": {"a": 3.518, "c": 17.795}, "sites": [["Y", "1a", 0, 0, 0], ["Y", "2g", 0, 0, 0.2033], ["Y", "2g", 0, 0, 0.409], ["Ru", "1d", 0.5, 0.5, 0.5], ["Zn", "2h", 0.5, 0.5, 0.1012], ["Zn", "2h", 0.5, 0.5, 0.3035]], "relaxed_in": "r²SCAN", "starting_structure": "a calculated one from the Alexandria database"}, "values": {"mean_charges_e": {"Y": 1.49, "Ru": -1.89, "Zn": -1.4}, "charges_of_unlike_sites_e": {"Y1": 1.48, "Y2": 1.47, "Y3": 1.52, "Zn1": -1.46, "Zn2": -1.33}, "mean_basin_volumes_Å3": {"Y": 16.9, "Ru": 28.1, "Zn": 26.9}}, "ground_state": {"method": "r²SCAN", "program": "our DFT code", "energy_above_hull_meV_per_atom": 14, "magnetic_order": "none"}, "run_times": {"this_property": ["Our DFT code, r²SCAN single point with Bader charges (10 atoms, 392 k-points): 34 s on 4 vCPUs (AMD EPYC)."]}}